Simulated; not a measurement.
{"formula": "Li2YCl5", "space_group": "Cmcm", "property": "relaxed structure and formation energy", "method": {"name": "r²SCAN+rVV10", "program": "dft"}, "notes": ["A learned potential took the relaxation's first steps, and DFT finished it. No distortion of lower symmetry was looked for, except any that an order of spins or orbitals brings, so the crystal may be unstable against one.", "The hull is built from a list of measured and predicted phases of these elements, in the same method. Most of those were relaxed by a learned potential and then loosely by DFT, which in a few left the potential's cell as it was.", "In our tests the cohesive energies of 22 transition metals missed by 0.4 eV per atom on average, and a compound carries its elements' errors in proportion.", "A label such as Cl1 counts that element's sites, in the structure's order.", "The formation energy is relative to bcc Li, hcp Y (ferromagnetic in r²SCAN+rVV10, unlike the real metal; the moments lower that metal by about 40 meV per Y atom) and Cl₂ molecules.", "Our list of phases has no other structure of this formula, so none was compared.", "The gap of a halide in r²SCAN+rVV10 is typically 25 to 35% too narrow, by our tests."], "values": {"formation_energy_eV_per_atom": -2.345, "energy_above_hull_meV_per_atom": 70, "cohesive_energy_eV_per_atom": 4.11, "band_gap_eV": 4.81, "gap_is_direct": false, "least_direct_gap_eV": 4.93, "density_g_per_cm3": 2.34, "volume_Å3_per_atom": 24.79, "magnetic_order": "none", "dimensions_of_bonding": 3, "is_polar": false, "nearest_neighbours_Å": {"Li–Cl": 2.39, "Y–Cl": 2.57}, "neighbours": {"Li": "6 Cl (5 at 2.39 to 2.62 and 1 at 2.97 Å) [LiCl₆ octahedron, uneven bonds, angles 77 to 103°]", "Y": "6 Cl (2 at 2.57, 2 at 2.64 and 2 at 2.69 Å)", "Cl1": "2 Y at 2.64 Å (152° apart) and 2 Li at 2.97 Å", "Cl2": "2 Li at 2.39 and 2.48 Å and 1 Y at 2.57 Å", "Cl3": "3 Li (1 at 2.59 and 2 at 2.62 Å) and 1 Y at 2.69 Å"}, "shortest_distances_of_other_pairs_Å": {"Li–Li": 3.61, "Li–Y": 3.79}, "lowest_mixture_of_other_formulas": [{"formula": "LiCl", "space_group": "Fm-3m", "share_of_atoms": 0.5, "formation_energy_eV_per_atom": -2.126, "structure_is_from": "the Materials Project"}, {"formula": "YCl3", "space_group": "Cmcm", "share_of_atoms": 0.5, "formation_energy_eV_per_atom": -2.705, "structure_is_from": "our own calculations"}], "energy_above_that_mixture_meV_per_atom": 70}, "structure": {"cell": {"a": 5.11, "b": 12.032, "c": 12.905}, "sites": [["Li", "8f", 0, 0.1442, 0.0382], ["Y", "4c", 0, 0.7952, 0.25], ["Cl", "4c", 0, 0.2413, 0.25], ["Cl", "8f", 0, 0.0417, 0.6208], ["Cl", "8f", 0, 0.3234, 0.5734]], "relaxed_in": "r²SCAN+rVV10", "before_relaxation": {"source": "a calculated one from the Alexandria database", "space_group": "Cmcm", "cell": {"a": 5.156, "b": 12.453, "c": 13.205}, "sites": [["Li", "8f", 0, 0.144, 0.0343], ["Y", "4c", 0, 0.8054, 0.25], ["Cl", "4c", 0, 0.2543, 0.25], ["Cl", "8f", 0, 0.0372, 0.6207], ["Cl", "8f", 0, 0.3134, 0.5782]]}}, "notes_on_the_results": {"notes": ["Through its 6 Cl, Li shares edges with 3 Li and 3 Y, and corners with 3 Li (Li–Cl–Li 134 to 154°) and 1 Y. Through its 6 Cl, Y shares edges with 6 Li, and corners with 2 Li and 2 Y (Y–Cl–Y 152°).", "The YCl₃ in the mixture lies 29 meV per atom below a measured form, which is in space group C2/m (COD 1528118).", "No moments survive from a start with parallel spins.", "The band gap is indirect, from Γ to the zone-boundary point k = (0, 1, 0). The least direct gap lies at Γ. Here k is in the reciprocal axes of the conventional cell."], "on_the_method": {"known_error": "On compounds with a large volume per atom in our tests, it missed measured formation enthalpies by 0.06 eV per atom and volumes by 1.7% on average. Its competing phases and elements may have used any of our builds. Put on one zero, their energies agreed within 0.13 meV per atom in nine of ten, but about one magnetic run in fifty ended in another state."}}, "run_times": {"relaxation_and_ground_state": ["The learned potential PET-MAD, first guess at the structure, which DFT may not use (16 atoms): 24 s on 4 vCPUs (Intel Xeon).", "r²SCAN+rVV10 single point (16 atoms, 24 k-points, spin-polarised): 21 s on 4 vCPUs (Intel Xeon).", "r²SCAN+rVV10 single point (16 atoms, 108 k-points): 7 s on 16 vCPUs (Intel Xeon).", "r²SCAN+rVV10 relaxation (16 atoms, 24 k-points, 6 steps): 11 s on 16 vCPUs (Intel Xeon).", "r²SCAN+rVV10 single point with band energies, 2 runs (16 atoms, 24 k-points): 6 s (bands at 23 k-points) and 8 s (bands at 36 k-points) on 16 vCPUs (Intel Xeon).", "r²SCAN+rVV10 single point with band energies (16 atoms, 24 k-points, bands at 10 k-points): 18 s on 4 vCPUs (Intel Xeon).", "Together these used 13 vCPU-minutes."]}}